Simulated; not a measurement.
{"formula": "Cs5H3At2", "space_group": "C2/m", "property": "spin–orbit splittings at the band edges", "method": {"name": "r²SCAN with spin–orbit coupling", "program": "dft", "known_error": "In our tests on 11 semiconductors with no atom heavier than tellurium, r²SCAN's split-off energies were typically 5% under the measured ones (in Carrier and Wei, arXiv:cond-mat/0403409), while its gaps are usually too narrow, and its spin splittings have had only one test against measurement (Sakano et al., arXiv:1205.3005)."}, "notes": ["The bands, and so the gap, were made self-consistent with spin–orbit coupling, with no atom moved.", "The crystal has an inversion, which with time reversal keeps every level twofold, so no band's spins are split.", "Coordinates of k are in the reciprocal axes of the conventional cell.", "The remaining notes are on the crystal's structure and ground state.", "Nearly all the compounds of At from which the hull is built are copies of like elements' compounds, so a missing competing phase is likelier than usual.", "Spin–orbit coupling, left out unless a result names it, is strong in At. In our r²SCAN tests it raised four astatides' formation energies by 0.2 eV per At atom, lowered KAtF₄'s by as much, and narrowed the astatides' gaps by up to 0.9 eV.", "The gap in r²SCAN+rVV10 is typically 20 to 30% too narrow, by our tests."], "values": {"r²SCAN_gap_without_the_coupling_eV": 3.11, "r²SCAN_gap_with_the_coupling_eV": 3.09, "valence_top_at": "zone-boundary point k = (0.5, 0.5, 0)", "conduction_bottom_at": "zone-boundary point k = (1, 0, −0.5)", "valence_spin_splitting_meV": 0, "valence_spin_splitting_coefficient_α_eV_Å": 0, "conduction_spin_splitting_meV": 0, "conduction_spin_splitting_coefficient_α_eV_Å": 0}, "structure": {"cell": {"a": 16.906, "b": 5.069, "c": 12.035, "beta": 124.05}, "sites": [["Cs", "2a", 0, 0, 0], ["Cs", "4i", 0.0691, 0, 0.4051], ["Cs", "4i", 0.3136, 0, 0.1751], ["H", "2d", 0, 0.5, 0.5], ["H", "4i", 0.1172, 0, 0.8792], ["At", "4i", 0.324, 0, 0.73]], "relaxed_in": "r²SCAN+rVV10", "starting_structure": "a guess, made by putting other elements into another crystal's structure, with its cell estimated from like compounds, by learned potentials and a fit to DFT's volumes"}, "ground_state": {"method": "r²SCAN+rVV10", "program": "dft", "energy_above_hull_meV_per_atom": 37, "magnetic_order": "none"}, "notes_on_the_results": {"notes": ["Without the coupling, neither edge is a threefold level that lies clear of the other bands, so no split-off energy is given."]}, "run_times": {"this_property": ["r²SCAN single point, 2 runs (10 atoms): 17 s (24 k-points) and 45 s (108 k-points) on 4 vCPUs (Intel Xeon).", "r²SCAN single point with band energies, 2 runs (10 atoms, 24 k-points): 15 s (bands at 75 k-points) and 29 s (bands at 53 k-points) on 16 vCPUs (Intel Xeon).", "r²SCAN single point with band energies (10 atoms, 24 k-points, bands at 11 k-points): 22 s on 4 vCPUs (Intel Xeon).", "r²SCAN+SOC single point with band energies (10 atoms, 24 k-points, with a search for the band edges over many further k-points): 6.5 min on 16 vCPUs (Intel Xeon).", "Together these used 2.0 vCPU-hours."]}}